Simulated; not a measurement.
{"formula": "SrCuGa3", "space_group": "I4mm", "property": "electric field gradients and quadrupole couplings", "method": {"name": "r²SCAN", "program": "dft", "known_error": "In our tests on 74 crystals, 83 quadrupole couplings of various elements lay typically 10% from the measured ones, and within 25% four times in five, though small ones can be far off."}, "notes": ["The gradients are for atoms at rest. Vzz is the tensor's principal value of largest size. A coupling is the size of eQVzz/h, for the isotope's tabulated quadrupole moment Q (Stone, IAEA, INDC(NDS)-0833, 2021). A site's number counts its element's sites in the structure's order."], "caution": "Some of these results are doubtful; see the notes after them.", "structure": {"cell": {"a": 4.254, "c": 10.81}, "sites": [["Sr", "2a", 0, 0, 0], ["Cu", "2a", 0, 0, 0.3776], ["Ga", "2a", 0, 0, 0.6074], ["Ga", "4b", 0, 0.5, 0.256]], "relaxed_in": "r²SCAN", "starting_structure": "a guess, made by putting other elements into a known structure and scaling its cell"}, "values": {"sites": {"Sr": {"Vzz_1e21_V_per_m2": 3.24, "asymmetry": 0.0, "isotope": "87Sr", "quadrupole_coupling_size_MHz": 23.9, "highest_NQR_line_MHz": 3.98}, "Cu": {"Vzz_1e21_V_per_m2": -1.18, "asymmetry": 0.0, "Vzz_axis": "along c (towards a neighbouring Ga)", "isotope": "63Cu", "quadrupole_coupling_size_MHz": 6.29, "highest_NQR_line_MHz": 3.15}, "Ga1": {"Vzz_1e21_V_per_m2": -1.79, "asymmetry": 0.0, "isotope": "69Ga", "quadrupole_coupling_size_MHz": 7.4, "highest_NQR_line_MHz": 3.7}, "Ga2": {"Vzz_1e21_V_per_m2": -4.94, "asymmetry": 0.58, "isotope": "69Ga", "quadrupole_coupling_size_MHz": 20.4, "highest_NQR_line_MHz": 10.8}}}, "ground_state": {"method": "r²SCAN", "program": "dft", "energy_above_hull_meV_per_atom": 6, "magnetic_order": "none"}, "notes_on_the_results": {"notes": ["At Cu, a coarser mesh of k-points changes the gradient by 7%.", "By Löwdin's projections, Cu's d orbitals hold 9.70 electrons, and dxy + dx²−y² − (dxz + dyz)/2 − dz² is −0.01, with z along the axis of Vzz. These counts move charge from anions to cations, so they compare only between sites with like neighbours, and to about 0.03 electron. A positive imbalance makes Vzz more positive, but uneven p orbitals, which aren't counted, often outweigh it.", "At Sr, Ga1 and Ga2, a coarser mesh of k-points may change the gradient by up to a quarter, or by 0.04 × 10²¹ V/m² where it is small."]}, "run_times": {"this_property": ["r²SCAN single point with electric field gradients, 2 runs (5 atoms): 33 s (1,944 k-points) and 1.7 min (4,000 k-points) on 4 vCPUs (Intel Xeon).", "r²SCAN single point (5 atoms, 864 k-points): 19 s on 4 vCPUs (Intel Xeon).", "Together these used 10 vCPU-minutes."]}}